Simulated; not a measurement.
{"material": "amorphous HfO₂", "defect": "Bi in place of Hf", "method": "These results are calculated by density functional theory, in the hybrid HSE06 unless a key names another functional. The film is modelled by 6 periodic cells, with no surface, which were chosen from 12 for a low energy and a wide gap. First the learned potential PET-MAD-S 1.6 quenched them from the melt at about 70 K/ps, with springs to keep hot anions from pairing. r²SCAN then aged each by keeping whichever of over 100 local disturbances lowered it, and r²SCAN+rVV10 relaxed it to zero stress. Plain r²SCAN then relaxed its atoms once more. Each site is a random Hf atom of a cell. The film only relaxes about the defect, and isn't melted or annealed with it, so an impurity that was there during growth may be bonded otherwise. Our plane-wave PAW DFT code relaxed each charge at fixed volume and spin, first in r²SCAN (500 eV) from distorted starts and from the neighbouring charges' structures, and then in HSE06 (450 eV) from the best of those, at Γ. Spin–orbit coupling and zero-point motion are left out. Charged cells have Kumagai and Oba's correction, and vertical levels that of Gake et al., both in our own code, with the film's dielectric constants from perturbation theory in r²SCAN, at Γ in one to three of its cells.", "known_error": "In our tests, mostly on vacancies, H and main-group guests in oxides and nitrides, a site's thermodynamic level in HSE06 moved by 0.05 eV in VASP at the same structures (root mean square), by 0.2 in a cell four times as large, and by 0.2 with 60% more starts, which moved a mean of six sites by 0.1. Most hardly moved, and a few by 1 eV or more. Those starts moved HSE06's vertical levels by 0.4 eV, and formation energies in both HSE06 and r²SCAN by 0.2, apart from two sites in Si₃N₄. Where we compared them, HSE06's gaps of such cells lay from about 1.5 eV under measured ones (SiO₂ and AlN) to about 1 over (Nb₂O₅), so whether a level near an edge is in a real film's gap isn't settled.", "check_against_measurements": "In HSE06, eleven vertical levels in amorphous oxides were 0.9 eV from measured absorption, photoemission and detrapping energies (root mean square), which misses our bar of 0.6, though an absorption also has the attraction that these leave out. The error in a change was 1.2 eV, against 2.1 for predicting none. HSE06's thermodynamic levels in two silicate glasses failed against redox potentials in melts: under 80% of pairs were in order, and changes were worse than predicting none. A melt compensates each charge and these cells don't, and the errors follow the defect's charge, by about 1 eV for each unit.", "definitions": "A level is the Fermi level at which two relaxed charges are equal in energy, whatever barrier lies between them. A vertical level keeps the atoms of its first charge, and has no attraction between electron and hole. Each method's edges are its own highest filled and lowest empty levels of the same cell with nothing added. They can be tail states, and they and the film's own traps can lie on the miscoordinated atoms that a fast quench leaves. U is the level at which a charge gains an electron less that at which it loses one. It is given only at sites where every carrier is on or beside the defect, and the spin on the Bi changes in both steps with no bond between anions made or broken, so its mean needn't be the difference of the mean levels. A carrier counts as spread if under about half of it lies in a sphere of 15 atoms' volume. So small a cell can't hold a shallow, hydrogen-like state. A state with no unpaired electron is spin-restricted. Each method has its own state of each charge, which is the lowest that it found, except that one with a spread carrier has to be 0.7 eV lower to count, and one with a carrier trapped elsewhere 0.5 eV. Charges that weren't tried can be lower, as the film itself can trap further carriers. A bond is any contact within 0.45 Å of the covalent radii's sum that no third atom bridges at over 80°. Formation energies have the Fermi level at the method's own valence edge, and exchange atoms with rhombohedral Bi and hcp Hf. They leave out what the glass itself gained, where undoing the defect shows a gain. If the Bi held all the change, its formal valence would be the charge plus 4. An atom's spin or share is that in its Voronoi cell.", "charges_tried": ["+1", "0", "−1", "−2"], "site": "6 of 6", "place_angstrom": [3.18, 8.56, 7.41], "bonds_of_the_Hf_that_was_there_in_r2scan": "O at 2.02, O at 2.09, O at 2.10, O at 2.18, O at 2.22, O at 2.25, O at 2.35 Å", "the_host_cells_atoms_by_number_of_bonds_in_r2scan": {"Hf": {"5": 1, "6": 12, "7": 19, "8": 4}, "O": {"2": 3, "3": 42, "4": 25, "5": 2}}, "structure_before_relaxing_made_from_the_r2scan_host": {"lattice_angstrom": [[11.318, 0.218, -0.187], [0.216, 10.967, -0.018], [-0.187, -0.018, 10.689]], "positions_angstrom": {"Hf1": [10.1, 7.27, 6.88], "Hf2": [10.08, 7.34, -0.16], "Hf3": [4.22, 4.71, 1.27], "Hf4": [4.3, 5.72, 5.97], "Hf5": [0.74, 1.91, 9.26], "Hf6": [3.31, 7.65, 10.53], "Hf7": [9.92, 6.94, 3.65], "Hf8": [4.31, 1.42, 3.61], "Hf9": [8.03, 4.73, 6.18], "Hf10": [7.99, 10.23, 10.1], "Hf11": [1.18, 5.61, 9.34], "Hf12": [7.8, 1.91, 4.42], "Hf13": [5.63, 3.45, 8.88], "Hf14": [8.94, 9.8, 5.06], "Hf15": [10.22, 3.78, 3.94], "Hf16": [-0.33, 9.79, 8.67], "Hf17": [8.78, 4.35, 9.51], "Hf18": [6.71, 10.39, 2.45], "Hf19": [6.57, 7.14, 8.35], "Hf20": [2.04, 3.28, 3.38], "Hf21": [1.45, 6.5, 2.17], "Hf22": [1.15, 5.49, 5.66], "Hf23": [7.9, 4.55, 2.11], "Hf24": [3.75, 8.6, 3.21], "Hf25": [6.62, 7.55, 4.53], "Hf26": [10.22, 2.08, 1.03], "Hf27": [1.9, 0.21, 1.03], "Hf28": [3.78, 1.9, 6.77], "Hf29": [4.54, -0.04, 9.56], "Hf30": [0.54, 1.5, 5.99], "Hf31": [6.94, 7.34, 1.05], "Hf32": [6.18, 10.42, 6.59], "Hf33": [1.08, 9.06, 5.13], "Hf34": [10.05, 9.96, 1.89], "Hf35": [8.76, 1.84, 7.6], "O36": [9.69, 5.17, 2.56], "O37": [3.11, 9.21, 5.15], "O38": [9.78, 5.43, 5.28], "O39": [1.72, 8.12, 3.36], "O40": [7.88, 0.41, 6.14], "O41": [3.01, 9.28, 1.21], "O42": [3.91, 9.16, 9.28], "O43": [-0.02, 0.03, 1.91], "O44": [1.46, 3.71, 9.03], "O45": [4.67, 6.93, 7.61], "O46": [5.22, 1.12, 5.49], "O47": [6.82, 5.11, 8.75], "O48": [8.09, 9.11, 1.48], "O49": [5.84, 8.35, 2.53], "O50": [0.67, 3.43, 5.29], "O51": [7.43, 2.56, 8.99], "O52": [6.85, 9.63, 4.55], "O53": [2.89, 4.73, 4.82], "O54": [10.83, 1.2, 7.48], "O55": [6.56, 8.44, 6.69], "O56": [8.64, 3.49, 0.59], "O57": [6.64, 10.46, 8.54], "O58": [4.18, 3.32, 2.84], "O59": [8.41, 6.46, 7.53], "O60": [6.31, 1.42, 3.07], "O61": [10.65, 7.96, 8.67], "O62": [4.65, 7.15, 4.48], "O63": [10.56, 7.67, 1.81], "O64": [8.84, 0.55, 0.82], "O65": [4.28, 10.51, 7.26], "O66": [7.81, 4.04, 4.18], "O67": [8.43, 6.07, 0.42], "O68": [6.09, 5.48, 1.71], "O69": [6.28, 10.68, 0.41], "O70": [13.85, 1.58, 2.38], "O71": [8.97, 2.56, 2.78], "O72": [8.68, 7.77, 5.19], "O73": [9.27, 3.87, 7.57], "O74": [4.69, 10.48, 3.01], "O75": [0.48, 5.53, 3.71], "O76": [0.31, 5.68, 7.47], "O77": [3.1, 5.57, 10.33], "O78": [8.67, 10.98, 3.39], "O79": [-0.68, 5.29, -0.74], "O80": [1.95, 1.55, 7.47], "O81": [4.43, 3.86, 7.11], "O82": [10.03, 2.55, 9.59], "O83": [2.17, 4.61, 1.87], "O84": [4.95, 3.51, 10.67], "O85": [4.87, 1.65, 8.45], "O86": [10.4, 9.15, 3.78], "O87": [9.76, 2.22, 5.3], "O88": [2.78, 1.97, 4.98], "O89": [3.51, 6.84, 1.9], "O90": [2.57, 6.8, 6.28], "O91": [0.65, 10.94, 4.84], "O92": [10.21, 9.42, -0.15], "O93": [1.0, 6.91, 0.3], "O94": [5.38, 7.29, 10.3], "O95": [8.98, 0.03, 8.69], "O96": [7.32, 2.83, 6.29], "O97": [11.37, 7.46, 5.24], "O98": [12.01, 2.19, 11.05], "O99": [2.2, 7.41, 8.86], "O100": [10.13, 9.39, 6.61], "O101": [0.15, 2.76, 2.81], "O102": [7.8, 8.15, 9.74], "O103": [3.03, 0.9, 10.38], "O104": [7.86, 6.76, 3.06], "O105": [1.33, 9.34, 7.2], "O106": [0.72, -0.22, 9.83], "O107": [6.39, 5.84, 5.77], "Bi108": [3.18, 8.56, 7.41]}}, "gap_in_hse06_ev": 5.61, "gap_in_r2scan_ev": 4.49, "levels": [{"charges": "+1/0", "above_valence_edge_in_hse06_ev": 1.7, "below_conduction_edge_in_hse06_ev": 3.91, "above_valence_edge_in_r2scan_ev": 0.92}, {"charges": "0/−1", "above_valence_edge_in_hse06_ev": 1.33, "below_conduction_edge_in_hse06_ev": 4.28, "above_valence_edge_in_r2scan_ev": 0.72}, {"charges": "−1/−2", "above_valence_edge_in_hse06_ev": 5.24, "below_conduction_edge_in_hse06_ev": 0.37, "above_valence_edge_in_r2scan_ev": 4.38}, {"charges": "+1/−1", "above_valence_edge_in_hse06_ev": 1.52, "below_conduction_edge_in_hse06_ev": 4.09, "above_valence_edge_in_r2scan_ev": 0.82}], "vertical_levels": [{"from_charge": "+1", "to_charge": "0", "above_valence_edge_in_hse06_ev": 3.17, "below_conduction_edge_in_hse06_ev": 2.44}, {"from_charge": "0", "to_charge": "+1", "above_valence_edge_in_hse06_ev": 0.49, "below_conduction_edge_in_hse06_ev": 5.12}, {"from_charge": "0", "to_charge": "−1", "above_valence_edge_in_hse06_ev": 2.34, "below_conduction_edge_in_hse06_ev": 3.27}, {"from_charge": "−1", "to_charge": "0", "above_valence_edge_in_hse06_ev": 0.46, "below_conduction_edge_in_hse06_ev": 5.15}, {"from_charge": "−2", "to_charge": "−1", "above_valence_edge_in_hse06_ev": 3.47, "below_conduction_edge_in_hse06_ev": 2.14}], "u_by_charge_in_hse06_ev": {"0": -0.37, "−1": 3.91}, "states_in_hse06": [{"charge": "+1", "unpaired_electrons": 0, "lowest_of_the_charges_tried_at_fermi_levels": "below 1.52 eV", "formation_energy_in_r2scan_ev": 7.63, "correction_included_in_hse06_ev": 0.04, "bonds_of_the_added_Bi": "O at 2.04, O at 2.10, O at 2.13, O at 2.13, O at 2.15, O at 2.21, O at 2.38 Å", "unpaired_electrons_tried_in_either_method": [0], "starts": {"HSE06": 1, "r²SCAN": 13}, "largest_force_ev_per_angstrom": 0.01, "relaxed_positions_of_atoms_that_moved_over_0.15_angstrom": {"Hf28": [3.74, 2.08, 6.74]}}, {"charge": "0", "unpaired_electrons": 1, "carriers": "on or beside the defect", "formation_energy_in_r2scan_ev": 8.56, "bonds_of_the_added_Bi": "O at 2.12, O at 2.12, O at 2.19, O at 2.23, O at 2.36, O at 2.42 Å", "atoms_with_most_spin": [{"atom": "Bi108", "spin": 0.23}, {"atom": "O105", "spin": 0.15, "from_the_added_atom_angstrom": 2.1, "bonds": "Hf at 2.11, Bi at 2.12, Hf at 2.29 Å"}, {"atom": "O45", "spin": 0.14, "from_the_added_atom_angstrom": 2.4, "bonds": "Hf at 2.04, Hf at 2.08, Bi at 2.36 Å"}, {"atom": "O65", "spin": 0.12, "from_the_added_atom_angstrom": 2.4, "bonds": "Hf at 2.04, Hf at 2.24, Hf at 2.32, Bi at 2.42 Å"}], "unpaired_electrons_tried_in_either_method": [1], "starts": {"HSE06": 1, "r²SCAN": 11}, "largest_force_ev_per_angstrom": 0.035, "relaxed_positions_of_atoms_that_moved_over_0.15_angstrom": {"O37": [3.06, 9.41, 4.94], "O45": [4.7, 6.74, 7.67], "O65": [4.31, 10.68, 7.31]}}, {"charge": "−1", "unpaired_electrons": 0, "carriers": "on or beside the defect", "lowest_of_the_charges_tried_at_fermi_levels": "above 1.52 eV and below 5.24 eV", "formation_energy_in_r2scan_ev": 9.28, "correction_included_in_hse06_ev": 0.11, "bonds_of_the_added_Bi": "O at 2.16, O at 2.18, O at 2.28, O at 2.28, O at 2.50 Å", "unpaired_electrons_tried_in_either_method": [0, 2], "starts": {"HSE06": 1, "r²SCAN": 21}, "largest_force_ev_per_angstrom": 0.027, "relaxed_positions_of_atoms_that_moved_over_0.15_angstrom": {"O37": [3.0, 9.53, 4.85], "O42": [4.06, 9.19, 9.42], "O45": [4.77, 6.47, 7.74], "O55": [6.37, 8.43, 6.74], "O65": [4.35, 10.77, 7.33], "O85": [4.83, 1.78, 8.55], "O90": [2.59, 6.64, 6.31], "O91": [0.46, 10.96, 4.85], "O107": [6.39, 5.8, 5.62]}}, {"charge": "−2", "unpaired_electrons": 1, "carriers": "on or beside the defect", "lowest_of_the_charges_tried_at_fermi_levels": "above 5.24 eV", "formation_energy_in_r2scan_ev": 13.66, "correction_included_in_hse06_ev": 0.39, "bonds_of_the_added_Bi": "O at 2.15, O at 2.24, O at 2.35, O at 2.58 Å", "atoms_with_most_spin": [{"atom": "Bi108", "spin": 0.36}, {"atom": "Hf33", "spin": 0.18, "from_the_added_atom_angstrom": 3.0, "bonds": "O at 1.98, O at 2.01, O at 2.11, O at 2.15, O at 2.19, O at 2.31 Å"}], "unpaired_electrons_tried_in_either_method": [1], "starts": {"HSE06": 1, "r²SCAN": 19}, "largest_force_ev_per_angstrom": 0.018, "relaxed_positions_of_atoms_that_moved_over_0.15_angstrom": {"Hf4": [4.35, 5.46, 5.89], "Hf13": [5.56, 3.74, 8.68], "Hf28": [3.78, 1.71, 6.76], "O37": [2.96, 9.79, 4.65], "O39": [1.77, 7.93, 3.5], "O41": [2.85, 9.25, 1.28], "O42": [3.99, 9.29, 9.52], "O45": [5.07, 5.81, 7.82], "O46": [5.21, 0.97, 5.43], "O47": [7.03, 5.15, 9.14], "O51": [7.35, 2.64, 8.89], "O53": [2.86, 4.81, 4.63], "O55": [6.27, 8.32, 6.77], "O59": [8.27, 6.43, 7.41], "O62": [4.53, 7.32, 4.64], "O65": [4.35, 10.69, 7.35], "O67": [8.48, 6.11, 0.57], "O74": [4.76, 10.53, 2.79], "O81": [4.5, 3.62, 6.74], "O84": [4.85, 3.71, 10.47], "O85": [4.81, 1.85, 8.51], "O90": [2.7, 6.16, 6.77], "O91": [0.35, 10.97, 4.89], "O99": [2.03, 7.61, 8.96], "O100": [10.0, 9.35, 6.68], "O105": [1.18, 9.62, 7.17], "O107": [6.39, 5.73, 5.47], "Bi108": [3.07, 8.42, 7.26]}}]}